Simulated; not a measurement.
{"formula": "RbZnVF6", "space_group": "Imma", "property": "relaxed structure and formation energy", "method": {"name": "r²SCAN+U (U = 1 eV on V)", "program": "dft", "known_error": "On oxides and halides with a U in our tests, it missed measured formation enthalpies by 0.03 eV per atom and volumes by 1% on average. Its competing phases and elements may have used any of our builds. Put on one zero, their energies agreed within 0.13 meV per atom in nine of ten, but about one magnetic run in fifty ended in another state."}, "notes": ["A learned potential took the relaxation's first steps, and DFT finished it. No distortion of lower symmetry was looked for, except any that an order of spins or orbitals brings, so the crystal may be unstable against one.", "The hull is built from a list of measured and predicted phases of these elements, in the same method. Most of those were relaxed by a learned potential and then loosely by DFT, which in a few left the potential's cell as it was.", "The energies of the metals with a U, and of O₂, F₂ and Cl₂, each have a shift that is fitted to measured formation enthalpies.", "In our tests on fluorides of Cr and Co, the method favoured the metal's higher valence by about 0.2 eV per metal atom, which bears on the energy above the hull.", "A label such as F1 counts that element's sites, in the structure's order.", "The formation energy is relative to bcc Rb, hcp Zn, V's fitted energy and F₂'s fitted energy.", "In our tests on five chlorides and bromides, the gap in r²SCAN with a U was up to 1.5 eV too narrow. We have tested no fluoride, whose gap may be several eV too narrow.", "r²SCAN+U can choose the wrong magnetic order, or give one to a crystal that really has none."], "caution": "Some of these results are doubtful; see the notes after them.", "values": {"formation_energy_eV_per_atom": -3.008, "energy_above_hull_meV_per_atom": 16, "band_gap_eV": 1.88, "gap_is_direct": false, "least_direct_gap_eV": 1.91, "density_g_per_cm3": 3.78, "volume_Å3_per_atom": 15.42, "magnetic_order": "antiferromagnetic", "kind_of_order_is_decided_in_this_method": true, "net_moment_μB_per_formula_unit": 0.0, "dimensions_of_bonding": 3, "is_polar": false, "nearest_neighbours_Å": {"V–F": 1.91, "Zn–F": 1.97, "Rb–F": 2.97}, "neighbours": {"Rb": "6 F (1 at 2.97, 4 at 3.14 and 1 at 3.31 Å) [6 more F at 3.63 to 3.64 Å]", "Zn": "6 F (2 at 1.97 and 4 at 2.04 Å) [ZnF₆ octahedron, angles 85 to 95°]", "V": "6 F (4 at 1.91 and 2 at 1.99 Å) [VF₆ octahedron, angles 87 to 93°]", "F1": "2 Zn at 1.97 Å (133° apart) and 1 Rb at 2.97 Å", "F2": "2 V at 1.99 Å (139° apart) and 1 Rb at 3.31 Å", "F3": "1 V at 1.91 Å, 1 Zn at 2.04 Å (V–F–Zn 136°) and 1 Rb at 3.14 Å"}, "shortest_distances_of_other_pairs_Å": {"Zn–Zn": 3.6, "Zn–V": 3.66, "V–V": 3.73}, "lowest_mixture_of_other_formulas": [{"formula": "RbVF4", "space_group": "Pbcm", "share_of_atoms": 0.667, "formation_energy_eV_per_atom": -3.214, "structure_is_by_analogy": true}, {"formula": "ZnF2", "space_group": "P4_2/mnm", "share_of_atoms": 0.333, "formation_energy_eV_per_atom": -2.605, "structure_is_from": "the Materials Project"}], "energy_above_that_mixture_meV_per_atom": 3}, "structure": {"cell": {"a": 7.196, "b": 7.454, "c": 10.348}, "sites": [["Rb", "4e", 0, 0.25, 0.6135], ["Zn", "4c", 0.25, 0.25, 0.25], ["V", "4a", 0, 0, 0], ["F", "4e", 0, 0.25, 0.3264], ["F", "4e", 0, 0.25, 0.9334], ["F", "16j", 0.1914, 0.0476, 0.1233]], "relaxed_in": "r²SCAN+U (U = 1 eV on V)", "before_relaxation": {"source": "a calculated one from the Alexandria database", "space_group": "Imma", "cell": {"a": 7.325, "b": 7.583, "c": 10.574}, "sites": [["Rb", "4e", 0, 0.25, 0.612], ["Zn", "4c", 0.25, 0.25, 0.25], ["V", "4a", 0, 0, 0], ["F", "4e", 0, 0.25, 0.3267], ["F", "4e", 0, 0.25, 0.9354], ["F", "16j", 0.1921, 0.0464, 0.1234]]}}, "notes_on_the_results": {"notes": ["Through its 6 F, Zn shares corners with 2 Zn (Zn–F–Zn 133°) and 4 V. Through its 6 F, V shares corners with 4 Zn and 2 V (V–F–V 139°). That count leaves out Rb.", "The crystal lies 16 meV per atom above another structure of this formula, one built by analogy with a form of RbCuVF₆, in space group Pnma. That structure has a formation energy of −3.024 eV per atom and 14.6 Å³ per atom, and is listed with 36 atoms in its primitive cell. On its own mesh of k-points, that structure's gap is 1.9 eV in r²SCAN+U (a full calculation may find another magnetic order, and a gap that differs by about 1 eV).", "Occupations of the d shells' natural orbitals, out of 1 for each spin, with U = 1 eV on V: V, majority 0.99 × 2, 0.23, 0.17, 0.12 and minority 0.19, 0.16, 0.10, 0.07 × 2.", "The electrons with a U may settle in several states, and this is the lowest that a search found in this cell.", "The band gap is indirect, from Γ to the zone-boundary point k = (0, 0, 1). The least direct gap lies at Γ. Here k is in the reciprocal axes of the conventional cell."]}, "run_times": {"relaxation_and_ground_state": ["The learned potential PET-OMat, first guess at the structure, which DFT may not use (18 atoms): 14 s on 4 vCPUs (AMD EPYC).", "r²SCAN+U single point, 10 runs (spin-polarised): from 14 s (18 atoms, 3×3×3 k-mesh, light settings) to 39 s (36 atoms, 16 k-points, light settings) on 4 vCPUs (AMD EPYC), summing to 3.8 min.", "r²SCAN+U single point, 7 runs (spin-polarised): from 11 s (36 atoms, 16 k-points, light settings) to 23 s (18 atoms, 144 k-points) on 16 vCPUs (AMD EPYC), summing to 1.9 min.", "r²SCAN+U search for the lowest filling of the orbitals, 2 runs (18 atoms, 2×2×2 k-mesh, spin-polarised, light settings): 17 s to 3.0 min each on 4 vCPUs (AMD EPYC).", "r²SCAN+U relaxation (18 atoms, 45 k-points, spin-polarised, 7 steps): 23 s on 16 vCPUs (AMD EPYC).", "r²SCAN+U single point (18 atoms, 3×3×3 k-mesh, light settings): 19 s on 4 vCPUs (AMD EPYC).", "r²SCAN+U single point with band energies, 2 runs (18 atoms, 144 k-points, spin-polarised): 23 s (bands at 77 k-points) and 26 s (bands at 44 k-points) on 16 vCPUs (AMD EPYC).", "Together these used 80 vCPU-minutes."]}}